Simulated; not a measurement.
{"formula": "NaCa2Si3O8(OH)", "space_group": "P-1", "property": "Seebeck coefficient against doping and temperature", "of": {"carriers": "electrons"}, "method": {"name": "Boltzmann equation at a constant relaxation time, on HSE06's bands with spin–orbit coupling, as our own script fitted them to its levels and r²SCAN's", "program": "The DFT code and BoltzTraP2 26.3.1", "known_error": "In our only tests with gaps over 1 eV in r²SCAN, on three oxides and TiCoSb, whose gaps reach 2.2 eV, it fell short of all 14 measured coefficients, typically by a third."}, "notes": ["BoltzTraP2 interpolated the bands from 194 k-points that symmetry leaves distinct, and misses further points near the edges by about 1 meV.", "Each mass is that of one parabolic band with as many electrons and the same conductivity or Seebeck coefficient.", "The values without an axis are for grains of all orientations side by side. In so low a symmetry the axes are the conductivity's principal ones, which are found anew at each doping and temperature.", "While one sign of carrier conducts, the coefficient depends on how the relaxation time changes with energy, and not on its length. The second set of values has scattering in proportion to the density of states, which in doped crystals missed measurements by more, nearly always falling short, and sometimes had the wrong sign.", "The highest power factor is sought among the dopings of 10¹⁷ to 10²¹ per cm³ that give the coefficient the carriers' own sign, and leave the Fermi level within 0.5 eV of the gap.", "Doping only moves the Fermi level in the static crystal's bands, which is crude at 10²¹ per cm³. Phonon drag and polarons are left out, and whether the crystal can be so doped or so heated isn't calculated.", "The remaining notes are on the crystal's structure and ground state.", "The gap in r²SCAN is typically 20 to 30% too narrow, by our tests."], "caution": "Some of these results are doubtful; see the notes after them.", "structure": {"cell": {"a": 7.027, "b": 7.033, "c": 7.971, "alpha": 102.44, "beta": 95.27, "gamma": 90.71}, "sites": [["Na", "2i", 0.1579, 0.2444, 0.4459], ["Ca", "2i", 0.3572, 0.9049, 0.1441], ["Ca", "2i", 0.3588, 0.4159, 0.1528], ["H", "2i", 0.032, 0.1354, 0.1639], ["Si", "2i", 0.1536, 0.5466, 0.784], ["Si", "2i", 0.1637, 0.0989, 0.7797], ["Si", "2i", 0.3552, 0.7645, 0.5486], ["O", "2i", 0.0405, 0.9946, 0.1858], ["O", "2i", 0.0431, 0.3464, 0.1808], ["O", "2i", 0.1137, 0.3085, 0.7346], ["O", "2i", 0.2256, 0.5895, 0.6022], ["O", "2i", 0.2263, 0.9644, 0.5986], ["O", "2i", 0.3224, 0.6038, 0.9388], ["O", "2i", 0.3267, 0.1125, 0.936], ["O", "2i", 0.3746, 0.7132, 0.3458], ["O", "2i", 0.4461, 0.2028, 0.3296]], "relaxed_in": "r²SCAN", "starting_structure": "a measured one from the Crystallography Open Database"}, "values": {"net_doping_per_cm3": [1e+18, 1e+19, 1e+20, 1e+21], "seebeck_coefficient_microvolt_per_K": {"300 K": [-397, -207, -65, null], "600 K": [-487, -292, -119, null], "900 K": [-540, -344, -161, null]}, "seebeck_coefficient_with_scattering_by_density_of_states_microvolt_per_K": {"300 K": [-348, -164, -42, null], "600 K": [-439, -245, -84, null], "900 K": [-491, -295, -119, null]}, "seebeck_coefficient_by_axis_microvolt_per_K": {"best conducting": {"300 K": [-397, -207, -65, null], "600 K": [-487, -292, -119, null], "900 K": [-540, -344, -161, null]}, "second": {"300 K": [-397, -207, -65, null], "600 K": [-487, -292, -119, null], "900 K": [-541, -344, -161, null]}, "third": {"300 K": [-397, -207, -65, null], "600 K": [-487, -292, -119, null], "900 K": [-540, -344, -161, null]}}, "conductivity_over_relaxation_time_1e18_per_ohm_m_s": {"300 K": [0.059, 0.59, 5.7, null], "600 K": [0.057, 0.57, 5.6, null], "900 K": [0.056, 0.56, 5.5, null]}, "conductivity_over_relaxation_time_by_axis_1e18_per_ohm_m_s": {"best conducting": {"300 K": [0.061, 0.61, 5.9, null], "600 K": [0.06, 0.6, 5.8, null], "900 K": [0.058, 0.58, 5.7, null]}, "second": {"300 K": [0.059, 0.59, 5.7, null], "600 K": [0.058, 0.58, 5.6, null], "900 K": [0.057, 0.56, 5.5, null]}, "third": {"300 K": [0.056, 0.56, 5.4, null], "600 K": [0.055, 0.54, 5.3, null], "900 K": [0.053, 0.53, 5.2, null]}}, "fermi_level_above_the_conduction_band_bottom_eV": {"300 K": [-0.05, 0.02, 0.16, null], "600 K": [-0.16, -0.04, 0.15, null], "900 K": [-0.29, -0.11, 0.12, null]}, "conductivity_mass_in_electron_masses": {"300 K": [0.48, 0.48, 0.5, null], "600 K": [0.49, 0.49, 0.51, null], "900 K": [0.5, 0.5, 0.52, null]}, "seebeck_mass_in_electron_masses": {"300 K": [0.47, 0.47, 0.48, null], "600 K": [0.48, 0.48, 0.48, null], "900 K": [0.48, 0.48, 0.49, null]}, "highest_power_factor_over_relaxation_time_1e10_W_per_m_K2_s": {"300 K": 2.9, "600 K": 8.0, "900 K": 14}, "doping_at_that_power_factor_per_cm3": {"300 K": 3e+19, "600 K": 8e+19, "900 K": 2e+20}, "seebeck_coefficient_at_that_power_factor_microvolt_per_K": {"300 K": -130, "600 K": -131, "900 K": -132}, "gap_of_these_bands_eV": 6.76}, "ground_state": {"method": "r²SCAN", "program": "dft", "energy_above_hull_meV_per_atom": 0, "magnetic_order": "none"}, "notes_on_the_results": {"notes": ["The bands are r²SCAN's, corrected by a fit to HSE06's own levels at 37 k-points. Near the edges the fit misses a point that is left out of it by about 1 meV, on average.", "The bands have a gap of 6.76 eV, against a gap of 5.67 eV in r²SCAN with spin–orbit coupling.", "Within 0.3 eV of their bottom, the conduction bands have minima at Γ (one valley).", "A null Seebeck coefficient at one doping is where the Fermi level would lie over 0.5 eV beyond the gap, which wasn't calculated."]}, "run_times": {"this_property": ["r²SCAN+SOC single point with band energies, 5 runs (32 atoms, 24 k-points): from 19 s (bands at 7 k-points) to 67 s (bands at 61 k-points) on 16 vCPUs (AMD EPYC), summing to 4.2 min.", "Gaussian-process model of a hybrid's correction to the bands, 3 runs: 1 to 2 s each on 4 vCPUs (AMD EPYC), summing to 5 s.", "HSE06+SOC single point with band energies, 4 runs (32 atoms, 12 k-points, light settings): from 63 s (bands at 6 k-points) to 3.1 min (bands at 9 k-points) on 32 vCPUs, summing to 7.6 min.", "BoltzTraP2, band interpolation and Boltzmann transport (32 atoms, 18 bands, 194 irreducible k-points): 8 s on 4 vCPUs (AMD EPYC).", "BoltzTraP2, band interpolation and search for valleys (32 atoms, 18 bands, 194 irreducible k-points): 3 s on 4 vCPUs (AMD EPYC).", "Together these used 5.2 vCPU-hours."]}}